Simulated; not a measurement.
{"formula": "MgS", "space_group": "Fm-3m", "property": "the electronic and static permittivities, Born charges and optical vibrations at Γ", "method": {"name": "the dielectric response, starting from the crystal as relaxed in r²SCAN+D4", "program": "our DFT code", "run_in": "r²SCAN+D4", "as_run": ["Our DFT code calculated the response to a field by perturbation theory in r²SCAN, and the vibrations at Γ from displacements in r²SCAN+D4, for the relaxed crystal."], "by_quantity": ["birefringence: r²SCAN, of the electrons alone, at long wavelengths; in size", "electronic permittivity: r²SCAN", "refractive index: r²SCAN, of the electrons alone, at long wavelengths"], "in_general": "Perturbation theory gives the electronic permittivity and, except in most magnets, the Born charges. Where it can't take the ground state's functional, another stands in. Harmonic vibrations give the ions' part. Against measurements, r²SCAN's electronic permittivity was typically 5% off (HSE06's 2%), at worst 31% high or 66% low, and the top frequency 3%. Across 120 crystals, r²SCAN's static permittivity was typically 4% off below 20, and 21% above. Our DFT code gives the electrons' response and force constants. A repeat uses VASP. Our own scripts take slopes where runs give only forces or Berry phases, impose symmetry and sum rules, find the modes, and apply Gonze and Lee's formulas."}, "notes": ["Our DFT code calculated the response to a field by perturbation theory in r²SCAN, and the vibrations at Γ from displacements in r²SCAN+D4, for the relaxed crystal."], "structure": {"cell": {"a": 5.184}, "sites": [["Mg", "4a", 0, 0, 0], ["S", "4b", 0.5, 0.5, 0.5]], "relaxed_in": "r²SCAN+D4", "starting_structure": "a measured one from the Crystallography Open Database"}, "values": {"electronic_permittivity": "4.9 (in r²SCAN)", "static_permittivity": 14.0, "refractive_index": "2.214 (in r²SCAN)", "birefringence": "0 (in r²SCAN)", "lowest_optical_vibration_at_Γ_in_cm⁻¹": 244, "highest_vibration_at_Γ_without_the_longitudinal_shift_in_cm⁻¹": 244, "highest_vibration_at_Γ_with_the_longitudinal_shift_in_cm⁻¹": 412}, "notes_on_the_results": {"notes": ["Electronic permittivity ε∞, with the ions held: 4.90. Well below the gap and above the vibrations, the mean gives a refractive index of 2.214.", "Born charges in e, as means over directions: Mg +2.30, S −2.30.", "Static permittivity, with the ions free and the cell held: 14.0. The ions' part comes from the vibration at 244 cm⁻¹, whose kinetic energy is 57% Mg and 43% S.", "Optical vibrations at Γ, without the longitudinal shift, in cm⁻¹: 244* (×3). Those marked * are infrared-active. With the field that a long polar wave brings, the highest frequency in any direction is 412 cm⁻¹."]}, "run_times": {"this_calculation": ["Our DFT code, r²SCAN+D4 finite-difference Γ-point phonons with their ground state (2 atoms, 7×7×7 k-mesh): 3 s on 4 vCPUs (AMD EPYC).", "Our DFT code, r²SCAN DFPT permittivity and Born charges with their ground state (2 atoms, 7×7×7 k-mesh, 8×8×8 k-mesh for the field's response in a reduced basis): 8 s on 4 vCPUs (AMD EPYC).", "Together these used 44 vCPU-seconds."]}}